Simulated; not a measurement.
{"formula": "BaNiF4", "space_group": "Cmc2_1", "property": "relaxed structure and ground state", "method": {"name": "RPBE", "program": "dft", "in_general": "The crystal is relaxed with density functional theory in a plane-wave PAW code, using RPBE, a GGA functional, with spin. DFT starts from a learned potential's guess (PET-MAD or PET-OMat) where that lies near the starting structure, and from the starting structure too where the guess goes far. A few collinear magnetic orders are tried wherever a moment survives, and the relaxation keeps the starting symmetry unless such an order lowers it. All this is at 0 K, for perfectly ordered crystals, without zero-point energy, spin–orbit coupling, a Hubbard U or long-range dispersion forces."}, "values": {"volume_Å3_per_atom": 16.14, "density_g_per_cm3": 4.67, "formation_energy_eV_per_atom": -2.729, "band_gap_eV": 1.73, "least_direct_gap_eV": 1.73, "magnetic_order": "antiferromagnetic", "net_spin_moment_μB_per_formula_unit": 0.0, "largest_atomic_spin_moment_μB": 1.62}, "structure": {"cell": {"a": 4.255, "b": 15.241, "c": 5.971}, "sites": [["Ba", "4a", 0, 0.1482, 0], ["Ni", "4a", 0, 0.4146, 0.0445], ["F", "4a", 0, 0.0819, 0.5559], ["F", "4a", 0, 0.3034, 0.2332], ["F", "4a", 0, 0.3405, 0.7667], ["F", "4a", 0, 0.4723, 0.3634]], "relaxed_in": "RPBE", "starting_structure": "a measured one from the Crystallography Open Database", "before_relaxation": {"space_group": "Cmc2_1", "cell": {"a": 4.159, "b": 14.492, "c": 5.808}, "sites": [["Ba", "4a", 0, 0.1458, 0], ["Ni", "4a", 0, 0.4122, 0.0363], ["F", "4a", 0, 0.0798, 0.5411], ["F", "4a", 0, 0.302, 0.2384], ["F", "4a", 0, 0.3329, 0.7665], ["F", "4a", 0, 0.4757, 0.3497]]}}, "measured": ["Measured at an unlisted temperature: a = 4.159 Å, b = 14.492 Å and c = 5.808 Å (Kim et al., Journal of the American Chemical Society, 2010; COD 4103705). The relaxed volume is 10.6% larger. In the measured cell, the relaxed fractional coordinates put every atom within 0.12 Å of its measured place."], "notes_on_the_results": {"notes": ["Relaxed BaNiF₄: space group Cmc2_1, 12 atoms in the primitive cell, 16.14 Å³ per atom, 4.67 g/cm³", "Neighbours: Ba has 11 F at 2.66 to 3.52 Å [2 more F at 4.05 Å]. Ni has 6 F at 2.01 to 2.13 Å [NiF₆ octahedron, angles 81 to 97°]. F1 has 2 Ni at 2.13 Å (175° apart) and 3 Ba (1 at 2.84, 1 at 3.47 and 1 at 3.52 Å). F2 has 1 Ni at 2.04 Å and 3 Ba (1 at 2.74 and 2 at 2.76 Å). F3 has 1 Ni at 2.01 Å and 3 Ba (2 at 2.66 and 1 at 3.25 Å). F4 has 2 Ni at 2.03 and 2.10 Å (147° apart) and 2 Ba at 2.93 Å. The shortest Ba–Ni distance is 3.58 Å and Ni–Ni 3.96 Å.", "Formation energy: −2.729 eV per atom, from bcc Ba (space group Im-3m), ferromagnetic fcc Ni (space group Fm-3m) and F₂ molecules.", "Magnetism: antiferromagnetic, with no net moment. Spins are opposed in all of the Ni–Ni pairs at 3.96 Å and in all at 4.26 Å. The spins form alternating (112) layers, 2.4 Å apart. The pairs that F bridges at over 140° are Ni–F–Ni at 3.96 Å (147°) and 4.26 Å (175°), all opposed. The moments within atomic spheres, whose radii are about 0.4 of each atom's shortest bond and so grow with it, are Ni ±1.62, F2 ±0.05, F3 ±0.05 μB.", "This is the lowest state found from nine collinear starts. On the structure relaxed from parallel spins, rougher runs with fewer k-points give the states these energies in meV per Ni, by the share of Ni–Ni pairs that are opposed: this order (all at 3.96 Å, all at 4.26 Å and half at 6.22 Å), −58; half at 3.96 Å, all at 4.26 Å and half at 6.22 Å, −51; none at 3.96 Å, all at 4.26 Å and half at 6.22 Å, −43; all at 3.96 Å, none at 4.26 Å and none at 6.22 Å, −17.2; parallel, 0. With each relaxed and with the full k-points, this state lies 62 meV per Ni below parallel spins. The list leaves out further states, from −17.2 up.", "Band gap (RPBE): 1.73 eV, direct. That is in the zone of the magnetic cell, which is twice as large as the crystal's primitive cell and folds its bands."]}, "run_times": {"this_calculation": ["RPBE single point, 13 runs: from 7 s (12 atoms, 36 k-points, light settings) to 40 s (24 atoms, 24 k-points, spin-polarised, light settings) on 4 vCPUs, summing to 4.2 min.", "RPBE single point (24 atoms, 120 k-points, spin-polarised): 17 s on 16 vCPUs (AMD EPYC).", "RPBE relaxation (12 atoms, 48 k-points, spin-polarised, 7 steps): 53 s on 4 vCPUs (Intel Xeon).", "RPBE relaxation (24 atoms, 24 k-points, spin-polarised, 5 steps): 10 s on 16 vCPUs (AMD EPYC).", "RPBE single point with band energies, 2 runs (24 atoms, 120 k-points, spin-polarised): 29 s (bands at 27 k-points) and 79 s (bands at 85 k-points) on 16 vCPUs.", "Together these used 56 vCPU-minutes."]}}